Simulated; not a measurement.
{"formula": "BiTaO4", "space_group": "P-1", "property": "Bader charges", "method": {"name": "r²SCAN, with Bader's analysis of the density", "program": "our DFT code", "known_error": "In our tests on over 100 crystals, our DFT code's and VASP's mean charges of an element differed by 0.01 e in the median, and by about 0.3 e at most, in perchlorates, where our DFT code's match a calculation with all the electrons."}, "notes": ["A Bader charge is not an oxidation state: in a salt it's usually smaller, and in an alloy it also counts how the atoms share the space.", "Our own script averages the atoms' charges, and gives any maximum of the density on a bond between two like atoms of a non-metal or metalloid to those atoms.", "The values leave out spin–orbit coupling.", "The remaining notes are on the crystal's structure and ground state.", "A real form can lie above another if it is made at high pressure or temperature. DFT can also misrank two forms, as r²SCAN puts rutile above anatase, and hcp Co above bcc.", "With spin–orbit coupling a gap in r²SCAN is usually too narrow, so it needn't be nearer the real one than the gap without."], "caution": "The crystal's structure or ground state is in some doubt; see the notes after the results.", "values": {"mean_charges_e": {"Bi": 2.03, "Ta": 3.03, "O": -1.27}, "mean_basin_volumes_Å3": {"Bi": 18.1, "Ta": 9.1, "O": 13.6}}, "structure": {"cell": {"a": 5.59, "b": 7.693, "c": 7.806, "alpha": 102.67, "beta": 90.16, "gamma": 93.49}, "sites": [["Bi", "2i", 0.2138, 0.1666, 0.384], ["Bi", "2i", 0.2675, 0.1188, 0.8786], ["Ta", "2i", 0.2584, 0.6749, 0.3097], ["Ta", "2i", 0.2753, 0.6569, 0.8084], ["O", "2i", 0.0448, 0.8478, 0.8551], ["O", "2i", 0.063, 0.8929, 0.327], ["O", "2i", 0.0576, 0.4556, 0.781], ["O", "2i", 0.2073, 0.6704, 0.5493], ["O", "2i", 0.3408, 0.6837, 0.0531], ["O", "2i", 0.4253, 0.4521, 0.2705], ["O", "2i", 0.4559, 0.1663, 0.6359], ["O", "2i", 0.4896, 0.1059, 0.1785]], "relaxed_in": "r²SCAN", "starting_structure": "a calculated one from the Materials Project"}, "ground_state": {"method": "r²SCAN", "program": "our DFT code", "energy_above_hull_meV_per_atom": 9, "magnetic_order": "none"}, "notes_on_the_results": {"notes": ["The remaining notes are on the crystal's structure and ground state.", "The crystal lies 9 meV per atom above another structure of this formula, a measured one (COD 1532721) in space group Pnna.", "Without spin–orbit coupling, a wide gap in r²SCAN of an oxide of Bi is typically within about 10% of the measured edge of absorption."]}, "run_times": {"this_property": ["Our DFT code, r²SCAN single point with Bader charges (24 atoms, 120 k-points): 22 s on 16 vCPUs (AMD EPYC)."]}}